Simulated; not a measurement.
{"series": "Loss of H from MH3Me as a radical, in the gas", "what_changes": "the central atom, M", "about": "These values are gathered from the members' own records, and the series may have further members that aren't given here. A pair of members is compared in the methods that have both. The methods disagree on it if two put it in opposite orders, each by more than any stated margin, and it's otherwise too close to tell if one is within that margin. Signs are counted likewise. A percentage is null where the mean size is within the margin. Agreement between methods doesn't show that they're right.", "quantities": [{"quantity": "the reaction's enthalpy at 298 K, in kJ/mol", "methods_and_checks": ["Single points, in Gaussian bases, on PBE0-D3(BJ) structures, with shared vibrational and spin–orbit terms. CCSD(T) is in a triple-zeta basis, with MP2's correction to quadruple zeta. A member may never have been made. The check that follows covers only the members that are marked as within it. On 36 measured main-group bond enthalpies (nearly all to H, halogens or alkyls, and none of them to Ga or In), ωB97M-V is off by a mean of 10 kJ/mol (3.1%), and passes the marks that were set beforehand."], "members": [{"member": "SiH3Me", "note": "It's within the check.", "ωB97M-V": 390.9, "PBE0-D3(BJ)": 368.0, "r²SCAN-D4": 369.2, "ωB97M(2)": 389.9, "CCSD(T)": 387.6}, {"member": "GeH3Me", "note": "It's within the check.", "ωB97M-V": 352.2, "PBE0-D3(BJ)": 342.2, "r²SCAN-D4": 344.1, "ωB97M(2)": 357.5, "CCSD(T)": 358.3}, {"member": "SnH3Me", "note": "It's within the check.", "ωB97M-V": 318.3, "PBE0-D3(BJ)": 307.3, "r²SCAN-D4": 307.6, "ωB97M(2)": 320.8, "CCSD(T)": 321.1}], "agreement": {"margin": 4.0, "all methods": {"on_each_member's_sign": {"agree": 3, "disagree": 0}, "on_each_pair's_order": {"agree": 3, "disagree": 0}}, "PBE0-D3(BJ) against ωB97M-V": {"on_each_member's_sign": {"agree": 3, "disagree": 0}, "on_each_pair's_order": {"agree": 3, "disagree": 0}, "mean_difference": -14.6, "mean_absolute_difference_as_percent_of_the_mean_size": 4.1, "mean_absolute_difference_in_changes_between_members_as_percent_of_their_mean_size": 17.8}, "r²SCAN-D4 against ωB97M-V": {"on_each_member's_sign": {"agree": 3, "disagree": 0}, "on_each_pair's_order": {"agree": 3, "disagree": 0}, "mean_difference": -13.5, "mean_absolute_difference_as_percent_of_the_mean_size": 3.8, "mean_absolute_difference_in_changes_between_members_as_percent_of_their_mean_size": 18.7}, "ωB97M(2) against ωB97M-V": {"on_each_member's_sign": {"agree": 3, "disagree": 0}, "on_each_pair's_order": {"agree": 3, "disagree": 0}, "mean_difference": 2.27, "mean_absolute_difference_as_percent_of_the_mean_size": 0.8, "mean_absolute_difference_in_changes_between_members_as_percent_of_their_mean_size": 8.7}, "CCSD(T) against ωB97M-V": {"on_each_member's_sign": {"agree": 3, "disagree": 0}, "on_each_pair's_order": {"agree": 3, "disagree": 0}, "mean_difference": 1.87, "mean_absolute_difference_as_percent_of_the_mean_size": 1.1, "mean_absolute_difference_in_changes_between_members_as_percent_of_their_mean_size": 12.9}}}, {"quantity": "the length of the bond that breaks, in Å", "methods_and_checks": ["Relaxed in PBE0-D3(BJ), in the DFT code. On 33 measured gas-phase bond lengths, PBE0-D3(BJ) is off by a mean of 0.009 Å (0.5%), and passes the marks that were set beforehand."], "members": [{"member": "SiH3Me", "PBE0-D3(BJ)": 1.487}, {"member": "GeH3Me", "PBE0-D3(BJ)": 1.53}, {"member": "SnH3Me", "PBE0-D3(BJ)": 1.711}]}]}